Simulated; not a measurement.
{"formula": "KLuZnS3", "space_group": "Cmcm", "property": "orbital make-up of the electronic states", "method": {"name": "r²SCAN, with Löwdin's projections of the states", "program": "our DFT code", "known_error": "In our tests on 61 crystals, our DFT code and VASP agreed within 0.05 eV on a centre and 1 point on a share nine times in ten, but another choice of orbitals often changes a share by 10 to 60% of itself, and typically moves a centre by 0.1 eV, or by 0.3 for an early metal's d and 0.7 for a metal's p."}, "notes": ["Our DFT code projects the states on free atoms' orbitals, made orthogonal by Löwdin's method, and our own script averages over energy, so counts and shares are approximate.", "A shell's centre is the mean energy of the middle 80% of its filled states, over all its element's atoms, and its marks are the means around their 10% and 90% points. Its count includes its share of the bonds, so a formally empty shell has one too.", "In our tests against measurement (in arXiv:1505.05245 and arXiv:2007.11150), r²SCAN put the d states of Zn and Cd 1.6 to 3.2 eV too high.", "Energies are from the valence-band top, and states are counted down to −12 eV, or −17 for K 3p, Lu 5d, Zn 3d and S 3p. A shell may have gaps between its marks, so its centre is a mean and needn't be a level. Weight in a distant band can pull a mark far out, and the centre too.", "The shares of the highest filled and the lowest empty state are means over any states that are degenerate with them. Those within 0.3 eV can differ, since a flatter band nearby can outweigh that state.", "The rest of the states lies in shells that aren't named, such as most elements' outer s, or in no orbital, as between the atoms. Most metals' empty p shells aren't projected on, so their neighbours' counts and shares take in part of that weight.", "The d shell of Lu is wide enough to take in part of the neighbours' states, so its weight in the filled states can be too high.", "r²SCAN puts Lu's filled 4f levels too high, so their centre is too shallow.", "These states are calculated without spin–orbit coupling, which would split Lu 4f.", "The remaining notes are on the crystal's structure and ground state.", "The gap in r²SCAN is typically 20 to 30% too narrow, by our tests."], "structure": {"cell": {"a": 3.909, "b": 14.151, "c": 10.351}, "sites": [["K", "4c", 0, 0.2562, 0.25], ["Lu", "4a", 0, 0, 0], ["Zn", "4c", 0, 0.5378, 0.25], ["S", "4c", 0, 0.9389, 0.25], ["S", "8f", 0, 0.3777, 0.5612]], "relaxed_in": "r²SCAN", "starting_structure": "a calculated one from the Open Quantum Materials Database"}, "values": {"filled_shells": {"K 3p": {"electrons_per_atom": 6.0, "centre_eV": -13.07, "lower_mark_eV": -13.2, "upper_mark_eV": -12.8}, "Lu 5d": {"electrons_per_atom": 1.9, "centre_eV": null, "lower_mark_eV": null, "upper_mark_eV": -1.2}, "Lu 4f": {"electrons_per_atom": 14.0, "centre_eV": -3.75, "lower_mark_eV": -3.8, "upper_mark_eV": -3.7}, "Zn 3d": {"electrons_per_atom": 10.0, "centre_eV": -6.23, "lower_mark_eV": -6.4, "upper_mark_eV": -5.7}, "S 3p": {"electrons_per_atom": 5.0, "centre_eV": -1.88, "lower_mark_eV": -4.0, "upper_mark_eV": -0.6}}, "shares_within_0.3_eV_of_the_valence_band_top_percent": {"S 3p": 93, "Zn 3d": 2, "Lu 4f": 2, "Lu 5d": 1, "the rest": 2}, "shares_within_0.3_eV_of_the_conduction_band_bottom_percent": {"Lu 5d": 64, "S 3p": 10, "the rest": 26}, "shares_of_the_highest_filled_state_percent": {"S 3p": 95, "Zn 3d": 3, "Lu 4f": 2, "the rest": 1}, "shares_of_the_lowest_empty_state_percent": {"Lu 5d": 66, "S 3p": 7, "the rest": 26}}, "ground_state": {"method": "r²SCAN", "program": "our DFT code", "energy_above_hull_meV_per_atom": 28, "magnetic_order": "none"}, "notes_on_the_results": {"notes": ["Part of Lu 5d lies far down, among the s bands, which pull its lower mark down to −11.8 eV, and can pull its centre too, which comes out at −3.85 eV, so neither is given as a value.", "The highest energy at which K 3p holds most of the states is −12.92 eV, with no empty range between that and the next filled states."]}, "run_times": {"this_property": ["Our DFT code, r²SCAN single point with density of states (12 atoms, 147 k-points, 1,350-point k-mesh for the density of states): 61 s on 16 vCPUs (Intel Xeon)."]}}